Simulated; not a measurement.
{"formula": "Ca3Bi2O7", "space_group": "Cmc2_1", "property": "phonon spectrum", "method": {"name": "harmonic phonons by finite displacements in r²SCAN", "program": "Our DFT code for the forces and phonopy 4.13 for the interpolation, with our own scripts for the force constants and sums", "known_error": "In our tests of r²SCAN, 11 of 136 crystals with a measured structure had an imaginary mode, and in 7 crystals whose lowest mode was at 20i to 73i cm⁻¹, VASP's lay within 9 cm⁻¹ of it."}, "notes": ["The force constants are from frozen waves at 6 distinct wavevectors, on a superlattice that is at least 11 Å across.", "The electrons are smeared by 0.15 eV, which weakens any anomaly that comes from the Fermi surface.", "The zone's boundary is listed only where a wave doubles the cell.", "In a metal an imaginary mode can depend on the functional: in our test on a compound without moments, one of about 70i cm⁻¹ in r²SCAN was a real 75 in PBEsol.", "The k-points can move a metal's low modes far: in our tests a denser mesh raised one by half in one metal, and made a large imaginary one real in another.", "The dispersion's lines are in the reciprocal axes of the conventional cell, and run from Γ up to the wave that doubles the primitive cell. A point with * is interpolated, which is least sure for the lowest branches, and can make a real mode imaginary.", "A negative frequency is an imaginary one.", "Wavevectors q are in the reciprocal axes of the conventional cell.", "The vibrations are calculated without spin–orbit coupling, which can shift them with such heavy atoms."], "caution": "Some of these results are doubtful; see the notes after them.", "values": {"has_imaginary_modes": true, "most_imaginary_frequency_cm-1": -594, "most_imaginary_at": "Γ", "highest_frequency_cm-1": 513, "optical_frequencies_at_gamma_cm-1": [-594, -208, 50, 66, 68, 96, 104, 109, 113, 115, 123, 127, 127, 140, 141, 144, 144, 148, 154, 161, 185, 186, 189, 200, 200, 201, 214, 214, 219, 220, 223, 229, 242, 249, 253, 255, 256, 259, 268, 275, 284, 293, 295, 309, 316, 320, 322, 326, 326, 328, 344, 349, 357, 360, 372, 372, 389, 392, 400, 401, 401, 404, 413, 435, 455, 460, 469, 469, 510], "frequencies_at_zone_boundary_cm-1": {"q = (1, 0, 0)": [-586, -208, 39, 40, 42, 44, 71, 73, 85, 90, 96, 96, 121, 123, 132, 138, 140, 144, 147, 147, 149, 156, 163, 174, 176, 183, 192, 202, 202, 205, 214, 216, 216, 230, 237, 238, 247, 249, 256, 260, 263, 265, 271, 290, 297, 305, 306, 315, 317, 317, 323, 325, 329, 357, 360, 362, 364, 369, 372, 375, 387, 390, 395, 404, 406, 410, 440, 442, 467, 471, 473, 513], "q = (1/2, 1/2, 0)": [-351, -182, -80, 56, 62, 67, 71, 81, 83, 85, 86, 94, 102, 104, 122, 122, 129, 132, 141, 144, 159, 160, 172, 172, 176, 177, 183, 184, 197, 207, 207, 212, 220, 224, 225, 231, 237, 240, 259, 259, 263, 269, 277, 280, 290, 292, 305, 317, 317, 318, 326, 334, 340, 345, 354, 356, 360, 367, 372, 377, 378, 381, 387, 396, 402, 412, 423, 424, 454, 456, 497, 500], "q = (0, 0, 1/2)": [-301, -301, 49, 49, 61, 61, 80, 80, 85, 85, 99, 99, 106, 106, 113, 113, 132, 132, 133, 133, 154, 154, 163, 163, 173, 173, 188, 188, 201, 201, 221, 221, 225, 225, 238, 238, 241, 241, 249, 249, 263, 263, 264, 264, 290, 290, 308, 308, 317, 317, 333, 333, 339, 339, 347, 347, 364, 364, 384, 384, 392, 392, 396, 396, 409, 409, 410, 410, 449, 449, 493, 493], "q = (1, 0, 1/2)": [-287, -287, -43, -43, 69, 69, 73, 73, 76, 76, 97, 97, 98, 98, 113, 113, 132, 132, 139, 139, 158, 158, 158, 158, 186, 186, 190, 190, 201, 201, 207, 207, 226, 226, 231, 231, 248, 248, 252, 252, 259, 259, 271, 271, 298, 298, 302, 302, 314, 314, 336, 336, 340, 340, 346, 346, 361, 361, 384, 384, 388, 388, 400, 400, 409, 409, 410, 410, 444, 444, 499, 499], "q = (1/2, 1/2, 1/2)": [-128, -128, 71, 71, 75, 75, 82, 82, 85, 85, 92, 92, 101, 101, 128, 128, 134, 134, 149, 149, 157, 157, 161, 161, 170, 170, 178, 178, 187, 187, 203, 203, 230, 230, 242, 242, 258, 258, 267, 267, 272, 272, 295, 295, 302, 302, 316, 316, 323, 323, 335, 335, 346, 346, 354, 354, 358, 358, 370, 370, 384, 384, 404, 404, 410, 410, 426, 426, 481, 481, 487, 487]}, "dispersion_cm-1": {"(ζ, 0, 0)": {"ζ = 0": [-594, -208, 0, 0, 0, 50, 66, 68, 96, 104, 109, 113, 115, 123, 127, 127, 140, 141, 144, 145, 148, 154, 161, 185, 186, 189, 200, 200, 201, 214, 214, 219, 220, 223, 229, 242, 249, 253, 255, 256, 259, 268, 275, 284, 293, 295, 309, 316, 320, 322, 326, 326, 328, 344, 349, 357, 360, 372, 372, 389, 392, 400, 401, 401, 404, 413, 435, 455, 460, 469, 469, 510], "ζ = 1/2*": [-590, -209, 22, 23, 42, 49, 59, 71, 94, 96, 102, 103, 122, 125, 126, 135, 136, 142, 143, 144, 154, 155, 165, 176, 184, 185, 193, 201, 202, 213, 214, 215, 218, 225, 235, 240, 248, 251, 255, 257, 261, 266, 274, 288, 296, 299, 306, 315, 319, 321, 323, 326, 329, 348, 355, 360, 362, 370, 371, 387, 389, 392, 399, 402, 404, 414, 438, 446, 468, 468, 471, 512], "ζ = 1": [-586, -208, 39, 40, 42, 44, 71, 73, 85, 90, 96, 96, 121, 123, 132, 138, 140, 144, 147, 147, 149, 156, 163, 174, 176, 183, 192, 202, 202, 205, 214, 216, 216, 230, 237, 238, 247, 249, 256, 260, 263, 265, 271, 290, 297, 305, 306, 315, 317, 317, 323, 325, 329, 357, 360, 362, 364, 369, 372, 375, 387, 390, 395, 404, 406, 410, 440, 442, 467, 471, 473, 513]}, "(0, ζ, 0)": {"ζ = 0": [-594, -208, 0, 0, 0, 50, 66, 68, 96, 104, 109, 113, 115, 123, 127, 127, 140, 141, 144, 145, 148, 154, 161, 185, 186, 189, 200, 200, 201, 214, 214, 219, 220, 223, 229, 242, 249, 253, 255, 256, 259, 268, 275, 284, 293, 295, 309, 316, 320, 322, 326, 326, 328, 344, 349, 357, 360, 372, 372, 389, 392, 400, 401, 401, 404, 413, 435, 455, 460, 469, 469, 510], "ζ = 1/2*": [-351, -181, -81, 56, 60, 70, 70, 82, 82, 85, 87, 93, 100, 106, 123, 126, 126, 131, 144, 144, 155, 162, 170, 176, 176, 177, 184, 184, 197, 205, 207, 214, 215, 221, 230, 232, 239, 243, 253, 257, 264, 271, 276, 284, 287, 297, 303, 313, 318, 319, 326, 333, 344, 344, 352, 358, 359, 369, 373, 374, 379, 384, 384, 395, 402, 417, 418, 425, 453, 457, 497, 500], "ζ = 1": [-586, -208, 39, 40, 42, 44, 71, 73, 85, 90, 96, 96, 121, 123, 132, 138, 140, 144, 147, 147, 149, 156, 163, 174, 176, 183, 192, 202, 202, 205, 214, 216, 216, 230, 237, 238, 247, 249, 256, 260, 263, 265, 271, 290, 297, 305, 306, 315, 317, 317, 323, 325, 329, 357, 360, 362, 364, 369, 372, 375, 387, 390, 395, 404, 406, 410, 440, 442, 467, 471, 473, 513]}, "(0, 0, ζ)": {"ζ = 0": [-594, -208, 0, 0, 0, 50, 66, 68, 96, 104, 109, 113, 115, 123, 127, 127, 140, 141, 144, 145, 148, 154, 161, 185, 186, 189, 200, 200, 201, 214, 214, 219, 220, 223, 229, 242, 249, 253, 255, 256, 259, 268, 275, 284, 293, 295, 309, 316, 320, 322, 326, 326, 328, 344, 349, 357, 360, 372, 372, 389, 392, 400, 401, 401, 404, 413, 435, 455, 460, 469, 469, 510], "ζ = 1/4*": [-513, -156, -28, 36, 41, 58, 75, 76, 81, 84, 89, 101, 107, 114, 120, 124, 130, 138, 139, 146, 159, 164, 164, 164, 176, 187, 193, 200, 202, 214, 216, 219, 220, 227, 231, 239, 242, 246, 251, 256, 261, 265, 266, 284, 286, 293, 312, 312, 315, 320, 327, 332, 334, 339, 348, 351, 354, 370, 376, 382, 388, 397, 400, 402, 408, 413, 431, 444, 452, 457, 474, 505], "ζ = 1/2": [-301, -301, 49, 49, 61, 61, 80, 80, 85, 85, 99, 99, 106, 106, 113, 113, 132, 132, 133, 133, 154, 154, 163, 163, 173, 173, 188, 188, 201, 201, 221, 221, 225, 225, 238, 238, 241, 241, 249, 249, 263, 263, 264, 264, 290, 290, 308, 308, 317, 317, 333, 333, 339, 339, 347, 347, 364, 364, 384, 384, 392, 392, 396, 396, 409, 409, 410, 410, 449, 449, 493, 493]}}, "density_of_states": {"bin_width_cm-1": 40, "percent_of_modes": [1, 7, 9, 10, 9, 10, 9, 9, 10, 9, 6, 4, 2], "percent_imaginary": 3.3}, "mean_frequency_cm-1": null, "zero_point_energy_meV_per_atom": null, "vibrational_entropy_J_per_K_mol_atoms": null, "isochoric_heat_capacity_J_per_K_mol_atoms": null}, "structure": {"cell": {"a": 20.144, "b": 5.811, "c": 6.051}, "sites": [["Ca", "4a", 0, 0.2299, 0], ["Ca", "8b", 0.1958, 0.2394, 0.1231], ["Bi", "8b", 0.1039, 0.2548, 0.5566], ["O", "4a", 0, 0.3892, 0.6286], ["O", "8b", 0.0772, 0.0591, 0.2464], ["O", "8b", 0.135, 0.444, 0.8538], ["O", "8b", 0.2047, 0.1306, 0.4993]], "relaxed_in": "r²SCAN", "starting_structure": "a calculated one from the Materials Project"}, "ground_state": {"method": "r²SCAN", "program": "our DFT code", "energy_above_hull_meV_per_atom": 64, "magnetic_order": "none"}, "notes_on_the_results": {"notes": ["The imaginary modes weren't calculated again with more k-points, although too few can make one where the bands are steep.", "There are imaginary modes at 6 of the 6 wavevectors that were calculated. The lowest calculated mode is 594i cm⁻¹ at Γ. It has 100% of its kinetic energy on O. O moves furthest. So the crystal, as calculated, would distort at 0 K.", "The sums over the modes don't count as values, since they need every mode to be real. With every imaginary mode, which is 3.3% of all, taken as a real one of the same size, the sums over the zone give a mean frequency of 251 cm⁻¹, a zero-point energy of 46.6 meV per atom, and at 298 K an entropy of 25.8 and a heat capacity of 21.7 J/(K·mol of atoms).", "It's calculated as a metal, without LO–TO splitting, so if the real crystal has a gap, the top of each band of modes may be too low.", "The remaining notes are on the crystal's structure and ground state.", "By the formula's charges, its Bi has a partly filled s shell, so in the real crystal those ions may split into two valences and open a gap. In our tests BaBiO₃, SrBiO₃ and BiO₂ were metals with one Bi site, but had gaps in lower forms with two."]}, "run_times": {"this_property": ["Our DFT code, r²SCAN single point, 168 runs: from 26 s (24 atoms, 160 k-points) to 2.3 min (48 atoms, 80 k-points) on 16 vCPUs (AMD EPYC), summing to 3.9 h.", "phonopy, phonon spectrum and thermal properties from given force constants (24 atoms): 2 s on 4 vCPUs (Intel Xeon).", "phonopy, phonon density of states from given force constants (24 atoms): 2 s on 4 vCPUs (Intel Xeon).", "phonopy, phonon dispersion from given force constants (24 atoms): 1 s on 4 vCPUs (Intel Xeon).", "Together these used 62 vCPU-hours."]}}